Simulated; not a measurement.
{"formula": "PbTaF7", "space_group": "P2_1/m", "property": "refractive index and optical absorption", "method": {"name": "r²SCAN by independent particles, moved to HSE06's gap, without excitons, local fields, phonons or spin–orbit coupling", "program": "dft", "known_error": "In our tests on 54 crystals with direct gaps over 1.2 eV, it missed the refractive index measured below the gap by 3% on average, while Abbe numbers were about a quarter too high, and absorption near the edge was often only half the measured."}, "notes": ["If p, d or f levels of Pb form a band edge, spin–orbit coupling mixes them, which can brighten a weak or forbidden transition, though not one that parity forbids.", "The onsets share the error of HSE06's gap. We have no test on such crystals, and in our tests on other compounds of early transition metals HSE06 was usually wider than the measured gap, mostly an edge of absorption, by 0.4 to 1.0 eV.", "In our tests on five halides of Tl or Pb, HSE06's gap with the coupling was 0.4 to 1.0 eV narrower than the measured one.", "Coordinates of k are in the reciprocal axes of the conventional cell.", "The remaining notes are on the crystal's structure and ground state.", "The gap of a halide in r²SCAN is typically 25 to 35% too narrow, by our tests.", "With spin–orbit coupling a gap in r²SCAN is usually too narrow, so it needn't be nearer the real one than the gap without."], "caution": "Some of these results are doubtful; see the notes after them.", "structure": {"cell": {"a": 4.9, "b": 7.32, "c": 6.79, "beta": 93.92}, "sites": [["Pb", "2e", 0.0147, 0.25, 0.3187], ["Ta", "2e", 0.4639, 0.25, 0.7841], ["F", "2e", 0.1614, 0.25, 0.9488], ["F", "2e", 0.5937, 0.25, 0.5118], ["F", "2e", 0.6381, 0.25, 0.0543], ["F", "4f", 0.1969, 0.0774, 0.6403], ["F", "4f", 0.3264, 0.5303, 0.2097]], "relaxed_in": "r²SCAN", "starting_structure": "a calculated one from the Materials Project"}, "values": {"refractive_index_at_long_wavelengths": 1.69, "electronic_permittivity": 2.84, "refractive_index_at_589_nm": 1.7, "refractive_index_at_589_nm_by_polarisation": {"along b": 1.7, "at 9° from a": 1.7, "nearly perpendicular to the ab plane": 1.71}, "birefringence_at_long_wavelengths": 0.013, "birefringence_at_589_nm": 0.014, "abbe_number": 54, "onset_of_direct_absorption_at_1_per_μm_eV": 6.97, "onset_above_band_gap_eV": 0.16, "onset_of_direct_absorption_at_10_per_μm_eV": 7.13, "direct_absorption_at_589_nm_per_μm": 0, "efficiency_of_an_ideal_solar_cell_0.5_μm_thick_by_direct_absorption_percent": 0.0}, "ground_state": {"method": "r²SCAN", "program": "dft", "energy_above_hull_meV_per_atom": 0, "magnetic_order": "none"}, "notes_on_the_results": {"notes": ["Every transition is moved up by 1.15 eV, which makes the least direct gap 6.96 eV, as in HSE06. The band gap in HSE06 is 6.81 eV, and without phonons nothing is absorbed between the two.", "The transition across r²SCAN's least direct gap, at a point near k = (0, 0.29, 0.5), is weak: its Kane energy 2|p|²/m is 0.13 eV, as a mean over polarisations. The first transition at that point whose mean Kane energy is 1 eV or more lies 1.13 eV higher.", "The polarisations' onsets lie close together: their spread, from where one reaches 1 per μm to where all do, is 0.04 eV.", "Up to 14 eV, the mean ε₂, smoothed, has peaks of 0.91 at 7.3 eV, 5.3 at 8.5 eV and 5.5 at 9.1 eV.", "Spin–orbit coupling, which is left out, narrows the least direct gap by 0.33 eV, and may move the onsets by as much."]}, "run_times": {"this_property": ["HSE06 single point with band energies (18 atoms, 24 k-points, bands at 6 k-points): 16 s on 16 vCPUs (AMD EPYC).", "r²SCAN single point with independent-particle optics, 2 runs (18 atoms, 72 k-points): 24 s (1 k-point for the optics, 47 empty bands) and 4.8 min (67 empty bands) on 4 vCPUs (AMD EPYC).", "Together these used 25 vCPU-minutes."]}}